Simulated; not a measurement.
{"formula": "Ta2AuAl3", "space_group": "P6_3/mmc", "property": "optical response and colour of a metal", "method": {"name": "r²SCAN", "program": "dft", "known_error": "In our tests on 21 metals, its reflectance near 633 nm missed the measured one by 4 percentage points in the median, but by 19 to 28 in copper, TiN and AuAl₂, and in an earlier test by 38 in VN."}, "notes": ["The spectrum is that of independent particles, without local fields or spin–orbit coupling. The free electrons' damping isn't calculated, but taken as 0.1 eV. The transitions between bands are smeared by 0.1 eV, and their lifetimes, which would smooth peaks and dips, are left out.", "A reflectance is a flat surface's at normal incidence, and the colour is that of its mirror reflection in daylight. They and ε are means over polarisations. The film is free-standing and has that mean ε, and the sunlight is AM1.5G. The sphere is far smaller than the wavelength, and a value for a range is a mean over photon energy. The dip is the lowest clear local minimum from 390 to 750 nm, and its place is only rough.", "The lowest plasmon is taken as the first energy at which ε₁ rises through zero with an ε₂ under 2, or under 5 if that zero is sharp. The strongest peak of energy loss can lie far higher. Over 8 eV ε₁ often grazes zero, so the plasmon can be many eV wide, and another zero could have counted. Its energy hasn't been tested against measurement."], "values": {"unscreened_plasma_energy_of_free_electrons_eV": 2.64, "least_unscreened_plasma_energy_over_polarisations_eV": 2.14, "polarisation_of_plasmon_and_onset": "along c", "lowest_plasmon_eV": 19.79, "interband_onset_eV": null, "reflectance_percent": {"450 nm": 51, "550 nm": 54, "633 nm": 51, "650 nm": 50}, "permittivity_at_633_nm": {"ε1": 10, "ε2": 22}, "dip_in_reflectance": {"wavelength_nm": 670, "reflectance_percent": 50}, "interband_ε2": {"0.5 eV": 46, "0.75 eV": 45, "1 eV": 35, "1.25 eV": 31, "1.5 eV": 22, "2 eV": 23, "3 eV": 16, "5 eV": 11}, "colour_CIELAB": {"L*": 78, "a*": -1, "b*": 2, "C*": 2}, "sunlight_absorbed_by_an_opaque_piece_percent": 46, "daylight_through_a_10_nm_film_percent": 19, "width_of_hyperbolic_range_eV": 0.0, "absorption_of_a_small_sphere_in_water_um2_per_um3": {"400 to 700 nm": 11, "700 to 1350 nm": 4.6}, "mean_interband_ε2_from_800_to_2500_nm": 36}, "structure": {"cell": {"a": 5.187, "c": 8.117}, "sites": [["Ta", "4f", "1/3", "2/3", 0.0723], ["Au", "2a", 0, 0, 0], ["Al", "6h", 0.8271, 0.6542, 0.25]], "relaxed_in": "r²SCAN", "starting_structure": "a calculated one from the Alexandria database"}, "ground_state": {"method": "r²SCAN", "program": "dft", "energy_above_hull_meV_per_atom": 0, "magnetic_order": "none"}, "notes_on_the_results": {"notes": ["The free electrons' plasma energy is 2.64 eV (2.1 across c and 3.4 along c). The plasmon is given for light polarised along c, where the crystal conducts best. That polarisation's ε₁ first rises through zero at 0.43 eV, but with an ε₂ of 52 that is too damped to count as a plasmon. The lowest zero that is sharp, or has little loss, is the plasmon at 19.79 eV.", "Up to 8 eV, the mean ε₂ of the transitions between bands has a local peak of 13 at 5.5 eV. For light polarised along c, the ε₂ of the transitions between bands is already over 1 at 0.3 eV, the lowest energy that is looked at, so no onset is given. A clear window, in which it stays under 1 just above the plasmon, is looked for only where the plasmon lies under 5 eV.", "At 633 nm, depending on the polarisation, it reflects 49% across c and 55% along c, a contrast of 7 points by the unrounded values.", "The absorption of a small sphere of it in water has no strong, clear peak between 0.5 and 5 eV, but rises to 42 μm² per μm³ by 5 eV. The sphere's plasmon needs ε₁ near −3.5 and a small ε₂.", "From 5.43 eV to 5.98 eV, ε₁ is negative for one polarisation and positive for another, and that is the widest of several such stretches. But to count as hyperbolic it has to be larger in size than ε₂ in both, and no such range is 0.05 eV wide. Within that stretch it comes nearest at 5.76 eV, where ε is 1.5 + 11i across c and −2.9 + 13i along c."]}, "run_times": {"this_property": ["r²SCAN single point with independent-particle optics (12 atoms, 486 k-points, 78 empty bands, k·p interpolation between the k-points): 23 min on 4 vCPUs (AMD EPYC)."]}}